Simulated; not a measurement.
{"formula": "YMgZn2Ga2", "space_group": "P-3m1", "property": "optical response and colour of a metal", "method": {"name": "r²SCAN", "program": "dft", "known_error": "In our tests on 21 metals, its reflectance near 633 nm missed the measured one by 4 percentage points in the median, but by 19 to 28 in copper, TiN and AuAl₂, and in an earlier test by 38 in VN."}, "notes": ["The spectrum is that of independent particles, without local fields or spin–orbit coupling. The free electrons' damping isn't calculated, but taken as 0.1 eV. The transitions between bands are smeared by 0.1 eV, and their lifetimes, which would smooth peaks and dips, are left out.", "A reflectance is a flat surface's at normal incidence, and the colour is that of its mirror reflection in daylight. They and ε are means over polarisations. The film is free-standing and has that mean ε, and the sunlight is AM1.5G. The sphere is far smaller than the wavelength, and a value for a range is a mean over photon energy.", "The lowest plasmon is taken as the first energy at which ε₁ rises through zero with an ε₂ under 2, or under 5 if that zero is sharp. The strongest peak of energy loss can lie far higher. Over 8 eV ε₁ often grazes zero, so the plasmon can be many eV wide, and another zero could have counted. Its energy hasn't been tested against measurement."], "values": {"unscreened_plasma_energy_of_free_electrons_eV": 5.32, "least_unscreened_plasma_energy_over_polarisations_eV": 4.95, "polarisation_of_plasmon_and_onset": "along c", "lowest_plasmon_eV": 13.68, "interband_onset_eV": null, "reflectance_percent": {"450 nm": 60, "550 nm": 56, "633 nm": 53, "650 nm": 53}, "permittivity_at_633_nm": {"ε1": 5.4, "ε2": 24}, "interband_ε2": {"0.5 eV": 32, "0.75 eV": 15, "1 eV": 15, "1.25 eV": 19, "1.5 eV": 26, "2 eV": 23, "3 eV": 20, "5 eV": 8.0}, "colour_CIELAB": {"L*": 80, "a*": -2, "b*": -4, "C*": 4}, "sunlight_absorbed_by_an_opaque_piece_percent": 41, "daylight_through_a_10_nm_film_percent": 17, "width_of_hyperbolic_range_eV": 0.0, "absorption_of_a_small_sphere_in_water_um2_per_um3": {"400 to 700 nm": 11, "700 to 1350 nm": 5.6}, "mean_interband_ε2_from_800_to_2500_nm": 19}, "structure": {"cell": {"a": 4.311, "c": 6.855}, "sites": [["Y", "1a", 0, 0, 0], ["Mg", "1b", 0, 0, 0.5], ["Zn", "2d", "1/3", "2/3", 0.2764], ["Ga", "2d", "1/3", "2/3", 0.7423]], "relaxed_in": "r²SCAN", "starting_structure": "a calculated one from the Alexandria database"}, "ground_state": {"method": "r²SCAN", "program": "dft", "energy_above_hull_meV_per_atom": 15, "magnetic_order": "none"}, "notes_on_the_results": {"notes": ["The free electrons' plasma energy is 5.32 eV (4.9 across c and 6.0 along c). The plasmon is given for light polarised along c, where the crystal conducts best. That polarisation's ε₁ first rises through zero at 1.57 eV, but with an ε₂ of 23 that is too damped to count as a plasmon. The lowest zero that is sharp, or has little loss, is the plasmon at 13.68 eV.", "Up to 8 eV, the mean ε₂ of the transitions between bands has a local peak of 27 at 2.4 eV. For light polarised along c, the ε₂ of the transitions between bands is already over 1 at 0.3 eV, the lowest energy that is looked at, so no onset is given. A clear window, in which it stays under 1 just above the plasmon, is looked for only where the plasmon lies under 5 eV.", "At 633 nm, depending on the polarisation, it reflects 52% across c and 57% along c, a contrast of 5 points.", "Between 0.5 and 5 eV, a small sphere of it in water absorbs with its most prominent peak at 0.99 eV, where its cross-section for each volume is 6.7 μm² per μm³ and ε is −1.6 + 12i for the polarisation that absorbs most. By 5 eV that cross-section has risen further, to 58. The sphere's plasmon needs ε₁ near −3.5 and a small ε₂.", "From 2.02 eV to 2.63 eV, ε₁ is negative for one polarisation and positive for another, and that is the widest of several such stretches. But to count as hyperbolic it has to be larger in size than ε₂ in both, and no such range is 0.05 eV wide. Within that stretch it comes nearest at 2.34 eV, where ε is 5.7 + 28i across c and −5.3 + 25i along c."]}, "run_times": {"this_property": ["r²SCAN single point with independent-particle optics (6 atoms, 700 k-points, 38 empty bands): 18 min on 4 vCPUs (AMD EPYC)."]}}